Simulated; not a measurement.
{"formula": "Ca2ScAu2", "space_group": "P4/mbm", "property": "Bader charges", "method": {"name": "r²SCAN, with Bader's analysis of the density", "program": "our DFT code", "known_error": "In our tests on over 100 crystals, our DFT code's and VASP's mean charges of an element differed by 0.01 e in the median, and by about 0.3 e at most, in perchlorates, where our DFT code's match a calculation with all the electrons."}, "notes": ["A Bader charge is not an oxidation state: in a salt it's usually smaller, and in an alloy it also counts how the atoms share the space.", "Our own script averages the atoms' charges, and gives any maximum of the density on a bond between two like atoms of a non-metal or metalloid to those atoms.", "Electrons between the atoms, as in an electride, count as an atom's unless the density has a maximum there.", "The values leave out spin–orbit coupling."], "structure": {"cell": {"a": 7.475, "c": 4.452}, "sites": [["Ca", "4g", 0.1669, 0.6669, 0], ["Sc", "2b", 0, 0, 0.5], ["Au", "4h", 0.3619, 0.8619, 0.5]], "relaxed_in": "r²SCAN", "starting_structure": "a calculated one from the Alexandria database"}, "values": {"mean_charges_e": {"Ca": 1.36, "Sc": 0.93, "Au": -1.82}, "mean_basin_volumes_Å3": {"Ca": 14.6, "Sc": 21.7, "Au": 36.7}}, "ground_state": {"method": "r²SCAN", "program": "our DFT code", "energy_above_hull_meV_per_atom": 86, "magnetic_order": "none"}, "run_times": {"this_property": ["Our DFT code, r²SCAN single point with Bader charges (10 atoms, 350 k-points): 39 s on 4 vCPUs (Intel Xeon)."]}}